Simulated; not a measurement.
{"formula": "InAsSe3", "space_group": "Cmc2_1", "property": "Pockels effect", "method": {"name": "r²SCAN perturbation theory for χ⁽²⁾, the Raman tensors and the Born charges, and r²SCAN+rVV10 finite displacements for the vibrations at Γ, in a clamped cell at 0 K and at low optical frequency", "program": "The DFT code, with our own scripts for combining those by Veithen, Gonze and Ghosez's formula", "known_error": "In our tests on three crystals whose gaps in r²SCAN are under 1.5 eV, CdSe's r was 0.9 times the measured one, GaAs's 1.4 times, and CuCl's had the wrong sign."}, "notes": ["r is in Voigt's notation, with x, y and z along a, b and c. Symmetry gives the entries that aren't listed, and all change sign in the inverted crystal.", "Each largest value is over all polarisations of the light and directions of the field. The field's sense, which isn't given, is the one that makes r positive, and its parts' signs follow that.", "A field E changes the refractive index n by −n³rE/2."], "caution": "The crystal's structure or ground state is in some doubt; see the notes after the results.", "structure": {"cell": {"a": 3.855, "b": 19.414, "c": 6.598}, "sites": [["In", "4a", 0, 0.162, 0], ["As", "4a", 0, 0.3522, 0.0001], ["Se", "4a", 0, 0.0791, 0.3424], ["Se", "4a", 0, 0.2502, 0.6535], ["Se", "4a", 0, 0.4164, 0.3236]], "relaxed_in": "r²SCAN+rVV10", "starting_structure": "a calculated one from the Alexandria database"}, "values": {"largest_r_pm_per_V": 17.4, "largest_n3r_pm_per_V": 852, "largest_n3r_over_the_permittivity_along_the_field_pm_per_V": 18.1, "of_the_largest_r": {"light_polarised": "at θ = 43° from z and φ = 0° from x", "field": "at θ = 82° from z and φ = 180° from x", "electrons_part_pm_per_V": 2.21, "ions_part_pm_per_V": 15.2, "clamped_permittivity_along_the_field": 62.4, "vibrations_that_give_most": [{"frequency_cm-1": 78, "part_pm_per_V": 8.57, "kinetic_energy": "64% on As, 24% on Se and 12% on In"}, {"frequency_cm-1": 99, "part_pm_per_V": 5.25, "kinetic_energy": "79% on Se and 20% on In"}]}, "of_the_largest_n3r_over_the_permittivity": {"light_polarised": "at θ = 48° from z and φ = 6° from x", "field": "at θ = 84° from z and φ = 116° from x", "refractive_index": 3.662, "r_pm_per_V": 7.86, "electrons_part_pm_per_V": 1.01, "ions_part_pm_per_V": 6.84, "clamped_permittivity_along_the_field": 21.3, "vibrations_that_give_most": [{"frequency_cm-1": 78, "part_pm_per_V": 3.78, "kinetic_energy": "64% on As, 24% on Se and 12% on In"}, {"frequency_cm-1": 99, "part_pm_per_V": 2.32, "kinetic_energy": "79% on Se and 20% on In"}]}, "r_pm_per_V": {"r51": -17.3, "r33": 8.68, "r13": -4.38, "r23": 2.41, "r42": 1.77}, "electrons_parts_pm_per_V": {"r51": -2.2, "r33": 2.03, "r13": -1.74, "r23": 0.88, "r42": 0.66}, "ions_parts_pm_per_V": {"r51": -15.1, "r33": 6.65, "r13": -2.64, "r23": 1.53, "r42": 1.11}, "refractive_indices_for_light_polarised": {"along a": 3.878, "along b": 2.993, "along c": 3.45}}, "ground_state": {"method": "r²SCAN+rVV10", "program": "dft", "energy_above_hull_meV_per_atom": 4, "magnetic_order": "none"}, "notes_on_the_results": {"notes": ["The electrons' response keeps r²SCAN's own gap, which is about 1.2 eV on its k-mesh, though a mesh can miss the band edges. The cell is clamped, as above its acoustic resonances, so the part that a piezoelectric strain adds is left out.", "The product n³r is largest for about the same light and field as r.", "The remaining notes are on the crystal's structure and ground state.", "In a separate calculation of its elastic constants at 0 K, a strain lowered the structure's energy, so it came out mechanically unstable. These values are for it undistorted.", "The crystal's relaxation moved far from the starting structure.", "At its size, the gap in r²SCAN+rVV10 is typically 20 to 40% too narrow, by our tests, and can be under half the real one."]}, "run_times": {"this_property": ["r²SCAN DFPT Raman tensors and χ⁽²⁾ with their ground state (10 atoms, 36 k-points, 1,125-point k-mesh for the density and further k-points of its own for the field's response): 9.6 min on 16 vCPUs (AMD EPYC).", "r²SCAN+rVV10 finite-difference Γ-point phonons with their ground state (10 atoms, 135 k-points): 2.7 min on 16 vCPUs (AMD EPYC).", "r²SCAN DFPT permittivity and Born charges with their ground state (10 atoms, 135 k-points, 288-point k-mesh for the density and further k-points of its own for the field's response): 4.1 min on 4 vCPUs (AMD EPYC 9R45).", "Together these used 3.6 vCPU-hours."]}}